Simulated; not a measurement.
{"step": "EtCpH* → (EtCp)* + H*", "abbreviations": {"EtCpH": "1-ethylcyclopentadiene, C7H10", "EtCp": "ethylcyclopentadienyl, C7H9"}, "face": "Ru(0001)", "about": "Part of a network of reactions for the thermal atomic layer deposition of Ru on itself. The slab was cut from the crystal at rev-vdW-DF2's lattice (a = 2.711, c = 4.276 Å), and is 6.4 Å thick, with its lowest 50% of atoms held. In rev-vdW-DF2's tests of this slab with Cl, CO and an adatom, a finer k-mesh than the energies' moved an energy of adsorption by up to 0.01 eV (0.5%), a wider cell (where the site was the same) by 0.01 eV (0.6%), and more held layers by 0.07 eV (3.3%), where the percentages are of those energies' mean size.", "method": "Plane-wave PAW DFT in our DFT code. rev-vdW-DF2 made the structures and vibrations, from starts that learned potentials proposed, and r²SCAN+rVV10, optB88-vdW and RPBE are single points on those structures. optB88-vdW is close kin to rev-vdW-DF2, so their agreement shows little, and RPBE has no dispersion, so it binds large fragments too weakly. A star marks what is adsorbed. Each fragment is alone in its cell on a clean face, where a film that grows is crowded and rough. Energies are electronic, with no zero-point energy unless they say so. The slab is Ru64, with its lowest 32 atoms held, in a cell of 1.02 nm² by 25 Å, with a dipole correction. Its k-mesh is 2×2 shifted for structures and 3×3 shifted for energies, which are extrapolated from a Gaussian smearing of 0.2 eV. Each energy had a search for lower electronic states. rev-vdW-DF2's also tested for a magnet, and the other methods have spin only where it found one. Wavenumbers are with the slab held still, so by the reduced mass the stretch of a bond to one of its atoms is too low, by up to about half where that atom is much the lighter. Reactants and products are each at their lowest found, and apart, from runs that aren't among those timed here. Free molecules and solids were relaxed in rev-vdW-DF2 too, in cells and meshes of their own, and each method has one cutoff for them and the slab. Atoms count as bonded within 1.22 times the sum of their covalent radii plus 0.1 Å, and hollows of different stacking aren't told apart.", "search": "The learned potential PET-MAD began 18 scans and 40 guesses with the bonds half made, and refined the lowest, which it also tried at 24 other places. Another learned potential climbed from 32 copies of the lowest tops. DFT tried 4 of the lowest paths, and a lower one may exist. Moves between sites and conformers are taken to be faster than the step. One calculator jumped between all these structures, which is the likely cause of any warning on its trajectory's energy.", "known_errors": ["Against 15 barriers of small molecules on Ru, Rh, Ir and NiAl, derived from measurements (three are those of functionals that match molecular beams, one of them RPBE), the mean absolute error was 0.41 eV (46% of the mean size) in rev-vdW-DF2, 0.50 (55%) in r²SCAN+rVV10, 0.35 (39%) in optB88-vdW and 0.16 (18%) in RPBE. On average rev-vdW-DF2 put the 7 from the gas 0.56 eV (77%) too low, the 5 splittings on the surface 0.29 eV (31%) too low and the 3 recombinations 0.28 eV (22%) too high. In rev-vdW-DF2, 29 differences between them of over 0.2 eV (0.87 on average) were 58% off, and 86% had the right sign. So rev-vdW-DF2 missed our pass mark (0.2 eV and 25%, with differences under 50% off and 85% right in sign). RPBE met it. Trends between faces are barely tested. No measured case had a halogen, a precursor or a large ligand, or was on Mo or a silicide.", "A random 162 steps were searched again on PET-MAD alone, about three times as hard and from another seed. In rev-vdW-DF2 its top was over 0.1 eV lower (about 14% of a typical barrier) in 24, and that much higher in 11. Only 10 of the lower ones were converged saddles that lead to the products, and those were at most 0.5 eV lower.", "As a test of the program alone, VASP made r²SCAN+rVV10 single points on the same structures for 1099 steps of smaller fragments without spin. Its barriers differed from our DFT code's by a mean 0.004 eV (0.6% of their mean size), and by at most 0.03."], "outcome": "The top is a saddle that was converged on DFT's forces, with a negative curvature along its mode. DFT relaxations from its two sides gave the structures before and after it. Those could stop at 0.05 eV/Å, so either may be a shelf and no true minimum.", "top_above_the_reactants_eV": {"rev-vdW-DF2": 0.26, "r²SCAN+rVV10": 0.31, "optB88-vdW": 0.33, "RPBE": 0.17, "range": "0.16 eV, 60% of their mean size (0.07 eV without RPBE)"}, "top_above_the_free_molecule_eV": {"rev-vdW-DF2": -2.2, "r²SCAN+rVV10": -2.55, "optB88-vdW": -1.98, "RPBE": -0.36, "range": "2.19 eV, 124% of their mean size (0.57 eV without RPBE)", "signs": "agree"}, "reaction_energy_eV": {"rev-vdW-DF2": -0.73, "r²SCAN+rVV10": -0.8, "optB88-vdW": -0.66, "RPBE": -0.6, "range": "0.20 eV, 29% of their mean size (0.14 eV without RPBE)", "signs": "agree"}, "rates": {"about": "By transition-state theory, at kT/h over the highest in free energy of the top and the two sides, with no tunnelling, diffusion or count of equivalent paths. Where two fragments meet, a constant is per site, and is to be multiplied by both coverages. The adsorbate's atoms vibrate harmonically on a rigid slab, with imaginary modes and those under 50 cm⁻¹ raised to that, which understates the entropy of what is loosely bound.", "°C": [200, 300, 400], "forward": {"rev-vdW-DF2_zero_point_change_to_the_top_eV": -0.11, "rev-vdW-DF2_prefactor_over_the_top_at_300_°C_per_s": "3.4e+13", "log10_rate_constant_per_s": {"rev-vdW-DF2": [11.9, 12.2, 12.5], "r²SCAN+rVV10": [11.4, 11.8, 12.2], "optB88-vdW": [11.1, 11.6, 12.0], "RPBE": [12.9, 13.1, 13.1], "range": [1.8, 1.5, 1.1], "range_without_RPBE": [0.8, 0.6, 0.5]}}, "backward": {"rev-vdW-DF2_zero_point_change_to_the_top_eV": 0.02, "rev-vdW-DF2_prefactor_over_the_top_at_300_°C_per_s": "2.2e+13", "log10_rate_constant_per_s": {"rev-vdW-DF2": [2.5, 4.4, 5.8], "r²SCAN+rVV10": [1.3, 3.4, 4.9], "optB88-vdW": [2.5, 4.5, 5.8], "RPBE": [4.9, 6.5, 7.5], "range": [3.6, 3.1, 2.6], "range_without_RPBE": [1.2, 1.1, 0.9]}}, "from_the_gas": {"about": "Of an ideal gas that is trapped at every collision, and then either leaves or takes this step, on 15 sites a nm².", "collisions_per_site_and_s_at_10_Pa": [8300.0, 7600.0, 7000.0], "log10_chance_per_collision": {"rev-vdW-DF2": [0.0, 0.0, 0.0], "r²SCAN+rVV10": [0.0, 0.0, 0.0], "optB88-vdW": [0.0, 0.0, 0.0], "RPBE": [-0.4, -1.0, -1.6], "range": [0.4, 1.0, 1.6], "range_without_RPBE": [0.0, 0.0, 0.0]}}}, "in_rev-vdW-DF2": {"apart": {"EtCpH*": "C to 1 Ru (×4); H to 1 Ru", "(EtCp)*": "H to 1 Ru; C to 1 Ru (×4)", "H*": "H to 3 Ru"}, "along_the_path": {"before": {"eV_against_the_top_on_the_structures_mesh": -0.24, "parting_C15–H16_Å": 1.15, "bonded": "C to 1 Ru (×4); H to 1 Ru"}, "top": {"eV_against_the_top_on_the_structures_mesh": 0.0, "parting_C15–H16_Å": 1.46, "bonded": "C to 1 Ru (×5); H to 1 Ru"}, "after": {"eV_against_the_top_on_the_structures_mesh": -0.67, "parting_C15–H16_Å": 2.47, "bonded": "C to 1 Ru (×5); H to 3 Ru"}}, "at_the_top": {"bonds_to_the_slab_Å": {"C8–Ru(s)": [2.22], "C9–Ru(s)": [2.32], "C11–Ru(s)": [2.16], "C13–Ru(s)": [2.37], "C15–Ru(s)": [2.26], "H16–Ru(s)": [1.7]}, "own_bonds_Å": {"C1–C5": 1.54, "C5–C8": 1.51, "C8–C9": 1.44, "C9–C11": 1.47, "C11–C13": 1.45, "C8–C15": 1.51, "C13–C15": 1.49}, "bader_charge_e": -0.35, "bader_charges_e": {"C1": 0.03, "C5": 0.06, "C8": -0.1, "C9": -0.13, "C11": -0.12, "C13": -0.14, "C15": -0.11}, "work_function_eV": {"clean": 5.3, "with_it": 4.17}, "d_band_centre_of_the_bonded_atoms_when_clean_eV": -1.46, "largest_move_of_a_slab_atom_Å": 0.13, "wavenumbers_cm-1": "888i 40 65 76 111 133 200 213 286 322 347 448 515 570 600 684 728 749 765 787 833 877 926 936 951 1011 1022 1027 1075 1122 1176 1209 1249 1277 1295 1296 1351 1367 1407 1444 1447 1781 2869 2929 2940 2944 3005 3014 3031 3060 3076", "structure_Å": "C1 0.00 0.00 4.53; H2 0.62 0.86 4.81; H3 -0.96 0.10 5.06; H4 0.50 -0.91 4.89; C5 -0.23 -0.07 3.01; H6 -0.76 0.85 2.67; H7 -0.90 -0.91 2.77; C8 1.06 -0.21 2.24; C9 1.82 -1.44 2.19; H10 1.43 -2.39 2.58; C11 3.26 -1.14 2.14; H12 4.00 -1.79 2.60; C13 3.40 0.30 2.06; H14 4.30 0.81 2.42; C15 2.06 0.92 2.24; H16 1.57 2.07 1.49; H17 2.00 1.61 3.09; Ru(s) 0.91 -0.89 0.13; Ru(s) 3.65 -0.91 0.03; Ru(s) 2.26 1.47 0.05"}}, "notes": ["No barrier was sought between the gas and its adsorbed state."], "run_times": ["a search for a fragment's poses with the learned potential PET-MAD (81 atoms): 225 s on 16 vCPUs (AMD EPYC).", "a search for a step's saddles with the learned potential PET-MAD (81 atoms): 684 s on 16 vCPUs (AMD EPYC).", "rev-vdW-DF2 search for a saddle and its ends in our DFT code, with the learned potential PET-MAD choosing the steps, 2 runs (81 atoms): 337 to 612 s each on 16 vCPUs (AMD EPYC).", "rev-vdW-DF2 relaxation of a slab in our DFT code (64 atoms): 29 s on 16 vCPUs (AMD EPYC).", "rev-vdW-DF2 single point on a slab in our DFT code, with a search for lower electronic states, 3 runs (64 to 81 atoms): 18 to 319 s each on 16 vCPUs (AMD EPYC).", "r²SCAN+rVV10 single point on a slab in our DFT code, with a search for lower electronic states, 2 runs (64 to 81 atoms): 115 to 161 s each on 16 vCPUs (AMD EPYC).", "optB88-vdW single point on a slab in our DFT code, with a search for lower electronic states, 2 runs (64 to 81 atoms): 35 to 47 s each on 16 vCPUs (AMD EPYC).", "RPBE single point on a slab in our DFT code, with a search for lower electronic states, 2 runs (64 to 81 atoms): 31 to 56 s each on 16 vCPUs (AMD EPYC).", "searches for saddles and their ends with a learned potential, and not DFT (81 atoms): 22 s on one shared H100.", "rev-vdW-DF2 force constants of an adsorbate by finite differences in our DFT code, 3 runs (81 atoms): 417 to 472 s each on 16 vCPUs (AMD EPYC)."]}